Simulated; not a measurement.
{"formula": "Na2MoO4", "space_group": "Fd-3m", "property": "relaxed structure and ground state", "method": {"name": "r²SCAN0", "program": "dft", "in_general": "The crystal is relaxed with density functional theory in a plane-wave PAW code, using r²SCAN0, a hybrid of r²SCAN with a quarter of exact exchange, with spin. DFT starts from a learned potential's guess (PET-MAD or PET-OMat) where that lies near the starting structure, and from the starting structure too where the guess goes far. A few collinear magnetic orders are tried wherever a moment survives, and the relaxation keeps the starting symmetry unless such an order lowers it. All this is at 0 K, for perfectly ordered crystals, without zero-point energy, spin–orbit coupling, a Hubbard U or long-range dispersion forces. Here r²SCAN relaxes each crystal first and searches its magnetic orders. r²SCAN0 then relaxes it again on a coarser k-mesh, and its energy is corrected to the usual mesh by the change that r²SCAN shows between the two. In HSE06, where we tested it, that leaves an error of about 2 meV per atom in an insulator, and up to 20 in a metal. Where both functionals give a crystal no moments and a gap of over 0.15 eV, and r²SCAN shows that the coarser mesh displaces its structure, that is corrected in the same way."}, "values": {"volume_Å3_per_atom": 13.12, "density_g_per_cm3": 3.72, "formation_energy_eV_per_atom": -2.187, "band_gap_eV": 7.29, "least_direct_gap_eV": 7.3, "magnetic_order": "none"}, "structure": {"origin_choice": 2, "cell": {"a": 9.023}, "sites": [["Na", "16c", 0, 0, 0], ["Mo", "8b", 0.375, 0.375, 0.375], ["O", "32e", 0.2627, 0.2627, 0.2627]], "relaxed_in": "r²SCAN0", "starting_structure": "a measured one from the Crystallography Open Database", "before_relaxation": {"space_group": "Fd-3m", "origin_choice": 2, "cell": {"a": 9.109}, "sites": [["Na", "16c", 0, 0, 0], ["Mo", "8b", 0.375, 0.375, 0.375], ["O", "32e", 0.2627, 0.2627, 0.2627]]}}, "measured": ["Measured at 298 K: a = 9.109 Å (Fortes, Acta Crystallographica E, 2015; COD 2240655). The relaxed volume is 2.8% smaller. In the measured cell, the relaxed fractional coordinates put every atom within 0.01 Å of its measured place."], "notes_on_the_results": {"notes": ["Relaxed Na₂MoO₄: space group Fd-3m, 14 atoms in the primitive cell, 13.12 Å³ per atom, 3.72 g/cm³", "Neighbours: Na has 6 O at 2.38 Å [NaO₆ octahedron, angles 85 to 95°]. Mo has 4 O at 1.75 Å [MoO₄ tetrahedron]. O has 1 Mo at 1.75 Å and 3 Na at 2.38 Å. The shortest Na–Na distance is 3.19 Å, Na–Mo 3.74 Å and Mo–Mo 3.91 Å.", "Formation energy: −2.187 eV per atom, from bcc Na (space group Im-3m), bcc Mo (space group Im-3m) and O₂ molecules.", "Magnetism: no moments.", "r²SCAN had relaxed the crystal to 13.31 Å³ per atom.", "Band gap (r²SCAN0): 7.29 eV, indirect, from a point near k = (0.14, 0.14, 0.05) to a point near k = (0.48, 0, 0). At their nearest, the two edges' k-points lie 0.25 Å⁻¹ apart. The least direct gap is 7.30 eV, at a point near k = (0.19, 0, 0). On this structure r²SCAN's gap is 5.07 eV, and its least direct gap is 5.08 eV. Here k is in the reciprocal axes of the conventional cell."]}, "run_times": {"this_calculation": ["r²SCAN single point, 4 runs (14 atoms): from 1 s (16 k-points) to 16 s (4×4×4 k-mesh, spin-polarised) on 4 vCPUs, summing to 23 s.", "r²SCAN relaxation (14 atoms, 4×4×4 k-mesh, 4 steps): 7 s on 4 vCPUs (AMD EPYC).", "r²SCAN0 relaxation (14 atoms, 16 k-points, 4 steps): 25 s on 16 vCPUs (Intel Xeon).", "r²SCAN single point with band energies, 2 runs (14 atoms, 4×4×4 k-mesh): 4 s (bands at 34 k-points) and 4 s (bands at 23 k-points) on 4 vCPUs (AMD EPYC).", "r²SCAN0 single point with band energies (14 atoms, 3×3×3 k-mesh, bands at 4 k-points): 14 s on 16 vCPUs (AMD EPYC).", "Together these used 13 vCPU-minutes."]}}